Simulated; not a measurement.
{"formula": "LaSc3Ga4", "space_group": "Pmma", "property": "relaxed structure and formation energy", "method": {"name": "r²SCAN", "program": "dft", "known_error": "On alloys and other crystals with few anions or none in our tests, it missed measured formation enthalpies by 0.05 eV per atom and volumes by 1.5% on average. Its competing phases and elements may have used any of our builds. Put on one zero, their energies agreed within 0.13 meV per atom in nine of ten, but about one magnetic run in fifty ended in another state."}, "notes": ["The hull is built from a list of measured and predicted phases of these elements, in the same method. Most of those were relaxed by a learned potential and then loosely by DFT, which in a few left the potential's cell as it was.", "In our tests the cohesive energies of 22 transition metals missed by 0.4 eV per atom on average, and a compound carries its elements' errors in proportion.", "The states at the Fermi level are averaged over about 0.1 eV.", "A label such as Sc1 counts that element's sites, in the structure's order.", "The formation energy is relative to double hcp La, hcp Sc (ferromagnetic in r²SCAN, unlike the real metal; the moments lower that metal by about 40 meV per Sc atom) and α-Ga.", "Our list of phases has no other structure of this formula, so none was compared."], "structure": {"cell": {"a": 9.786, "b": 6.648, "c": 5.097}, "sites": [["La", "2a", 0, 0, 0], ["Sc", "2b", 0, 0.5, 0], ["Sc", "2e", 0.25, 0, 0.4404], ["Sc", "2f", 0.25, 0.5, 0.3923], ["Ga", "4h", 0, 0.2833, 0.5], ["Ga", "4k", 0.25, 0.284, 0.8894]], "relaxed_in": "r²SCAN", "before_relaxation": {"source": "a calculated one from the Alexandria database", "space_group": "Pmma", "cell": {"a": 9.851, "b": 6.743, "c": 5.058}, "sites": [["La", "2a", 0, 0, 0], ["Sc", "2b", 0, 0.5, 0], ["Sc", "2e", 0.25, 0, 0.4509], ["Sc", "2f", 0.25, 0.5, 0.413], ["Ga", "4h", 0, 0.2791, 0.5], ["Ga", "4k", 0.25, 0.278, 0.9125]]}}, "values": {"formation_energy_eV_per_atom": -0.583, "energy_above_hull_meV_per_atom": 126, "cohesive_energy_eV_per_atom": 4.0, "band_gap_eV": 0.0, "states_at_fermi_level_per_eV_per_atom": 0.58, "unenhanced_sommerfeld_coefficient_mJ_per_K2_per_mol_of_atoms": 1.36, "density_g_per_cm3": 5.54, "volume_Å3_per_atom": 20.72, "magnetic_order": "none", "dimensions_of_bonding": 3, "is_polar": false, "nearest_neighbours_Å": {"Ga–Ga": 2.87, "Sc–Ga": 2.89, "La–Ga": 3.14}, "neighbours": {"La": "8 Ga (4 at 3.14 and 4 at 3.17 Å) and 6 Sc (4 at 3.32 and 2 at 3.76 Å)", "Sc1": "8 Ga (4 at 2.89 and 4 at 2.93 Å), 2 Sc at 3.16 Å and 2 La at 3.32 Å [cuboctahedron]", "Sc2": "8 Ga (2 at 2.97, 4 at 3.10 and 2 at 3.38 Å), 4 La (2 at 3.32 and 2 at 3.76 Å) and 2 Sc at 3.33 Å", "Sc3": "8 Ga (4 at 2.89, 2 at 2.91 and 2 at 2.94 Å) and 4 Sc (2 at 3.16 and 2 at 3.33 Å) [anticuboctahedron]", "Ga1": "3 Ga (1 at 2.88 and 2 at 3.15 Å), 6 Sc (2 at 2.89, 2 at 2.93 and 2 at 3.10 Å) and 2 La at 3.17 Å", "Ga2": "3 Ga (1 at 2.87 and 2 at 3.15 Å), 6 Sc (5 at 2.89 to 2.97 and 1 at 3.38 Å) and 2 La at 3.14 Å"}, "lowest_mixture_of_other_formulas": [{"formula": "Sc3Ga2", "space_group": "I4/mcm", "share_of_atoms": 0.625, "formation_energy_eV_per_atom": -0.643, "structure_is_from": "the Materials Project"}, {"formula": "LaGa2", "space_group": "P6/mmm", "share_of_atoms": 0.375, "formation_energy_eV_per_atom": -0.819, "structure_is_from": "the Materials Project"}], "energy_above_that_mixture_meV_per_atom": 126}, "notes_on_the_results": {"notes": ["DFT reaches this structure both by itself and after a learned potential has taken the relaxation's first steps. No distortion of lower symmetry was looked for, except any that an order of spins or orbitals brings, so the crystal may be unstable against one.", "No lower state came from starting with parallel or opposed spins."]}, "run_times": {"relaxation_and_ground_state": ["The learned potential PET-MAD, first guess at the structure, which DFT may not use (16 atoms): 14 s on 4 vCPUs (Intel Xeon).", "r²SCAN single point, 5 runs (16 atoms): from 24 s (108 k-points, light settings) to 51 s (36 k-points, spin-polarised) on 4 vCPUs (Intel Xeon), summing to 3.1 min.", "r²SCAN single point, 9 runs: from 11 s (16 atoms, 108 k-points, spin-polarised, light settings) to 36 s (32 atoms, 54 k-points, spin-polarised, light settings) on 16 vCPUs (Intel Xeon), summing to 4.0 min.", "r²SCAN relaxation, 2 runs (16 atoms, 5 steps): 9 s (48 k-points) and 20 s (120 k-points) on 16 vCPUs (Intel Xeon).", "r²SCAN single point with band energies (16 atoms, 140 k-points, bands at 150 k-points): 11 s on 16 vCPUs (AMD EPYC).", "Together these used 87 vCPU-minutes."]}}